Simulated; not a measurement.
{"formula": "CrO(AsO4)", "space_group": "P2_1/c", "property": "magnetic ordering temperature, exchange couplings and magnons", "method": {"name": "r²SCAN+U+rVV10 (U = 1 eV on Cr) fit to collinear orders' energies, with a classical Monte Carlo", "program": "The DFT code and UppASD 6.0.2", "known_error": "On oxides and fluorides with a U it was mostly too low, and came within a quarter of the measured ordering temperature for 7 of 9 in our first test but only 1 of 11 in a second, where it gave 0.1 to 2 times the measured one, and it was far too high for a ferromagnetic iodide."}, "notes": ["The couplings are from the energies of collinear orders, with the relaxed crystal held. 22 runs were made, in cells of up to 56 atoms. The k-meshes have 16 to 36 points.", "The Curie–Weiss temperature is much rougher than an ordering temperature, and can have the wrong sign where couplings compete.", "A coupling's neighbours are the number of such pairs that an atom of its first site has, on average.", "With the same couplings, quantum spins S would have mean-field and Curie–Weiss temperatures (S + 1)/S times as large as these classical ones.", "With a U the couplings and magnons may still be too strong. Classical spins order too low, which can hide that in the temperature.", "The remaining notes are on the crystal's structure and ground state.", "In our tests on oxides, the gap in r²SCAN with a U missed measured ones by 0.5 eV on average, and was about as often too wide as too narrow.", "r²SCAN+U+rVV10 can choose the wrong magnetic order, or give one to a crystal that really has none."], "caution": "The crystal's structure or ground state is in some doubt; see the notes after the results.", "values": {"curie_temperature_K": 22, "mean_field_temperature_K": 30, "curie_weiss_temperature_K": 30, "model_keeps_the_order": true, "magnon_bandwidth_meV": 25, "spin_wave_stiffness_meV_Å2": 48, "exchange_stiffness_pJ_per_m": 0.25, "mean_spins_with_what_they_induce_μB": {"Cr": 1.0}, "chief_couplings": [{"pair": "Cr–Cr", "distance_Å": 3.42, "neighbours": 1, "J_meV": 0.43}, {"pair": "Cr–Cr", "distance_Å": 4.59, "neighbours": 2, "J_meV": 1.32}, {"pair": "Cr–Cr", "distance_Å": 4.61, "neighbours": 2, "J_meV": 1.54}, {"pair": "Cr–Cr", "distance_Å": 4.88, "neighbours": 2, "J_meV": 0.28}, {"pair": "Cr–Cr", "distance_Å": 5.09, "neighbours": 1, "J_meV": 0.05}, {"pair": "Cr–Cr", "distance_Å": 5.54, "neighbours": 2, "J_meV": -0.03}, {"pair": "Cr–Cr", "distance_Å": 5.66, "neighbours": 1, "J_meV": 0.06}, {"pair": "Cr–Cr", "distance_Å": 6.24, "neighbours": 2, "J_meV": 0.35}, {"pair": "Cr–Cr", "distance_Å": 6.26, "neighbours": 2, "J_meV": 0.17}, {"pair": "Cr–Cr", "distance_Å": 6.8, "neighbours": 1, "J_meV": 0.08}, {"pair": "Cr–Cr", "distance_Å": 7.44, "neighbours": 2, "J_meV": 0.01}]}, "structure": {"cell": {"a": 6.236, "b": 7.985, "c": 8.81, "beta": 134.7}, "sites": [["Cr", "4e", 0.1161, 0.1703, 0.1595], ["As", "4e", 0.3853, 0.748, 0.8426], ["O", "4e", 0.0945, 0.1385, 0.6342], ["O", "4e", 0.1151, 0.6128, 0.6407], ["O", "4e", 0.242, 0.6261, 0.4066], ["O", "4e", 0.3212, 0.1355, 0.4426], ["O", "4e", 0.4847, 0.1333, 0.2363]], "relaxed_in": "r²SCAN+U+rVV10 (U = 1 eV on Cr)", "starting_structure": "a guess, made by putting other elements into another crystal's structure, and relaxing or resizing it with learned potentials"}, "ground_state": {"method": "r²SCAN+U+rVV10", "program": "dft", "energy_above_hull_meV_per_atom": 55, "magnetic_order": "ferromagnetic"}, "notes_on_the_results": {"notes": ["They are fitted to E = −Σ J e·e over pairs of unit vectors, so a positive J favours parallel spins. There are 13 couplings, out to 7.4 Å, which take in those of longer bonds. Of the couplings, 2 are too small to tell from none, and taken as none. The fit misses the energies by 0.01 meV per spin, where those energies span 6.3 meV per spin.", "All of one atom's couplings add up to: Cr +7.86 meV.", "In the model this order is stable against every small turn, so no spiral, canting or other order lies lower.", "The magnons are from linear spin-wave theory without anisotropy. Their stiffness is the geometric mean of three principal values that run from 18 to 85 meV Å².", "The remaining notes are on the crystal's structure and ground state.", "The crystal's strongest bonds, judged by their lengths, formed layers before its relaxation, and now form a three-dimensional network."]}, "run_times": {"this_property": ["r²SCAN+U+rVV10 single point, 22 runs (spin-polarised): from 13 s (28 atoms, 36 k-points) to 26 s (56 atoms, 16 k-points) on 16 vCPUs (AMD EPYC), summing to 7.4 min.", "UppASD, classical Heisenberg Monte Carlo temperature scan with the model's ground state and spin waves (4 spins and 36 couplings per cell, supercells of some thousands of spins): 20 s on 16 vCPUs (AMD EPYC).", "Together these used 2.1 vCPU-hours."]}}